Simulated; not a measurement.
{"formula": "BaZnF4", "space_group": "Cmc2_1", "property": "point defect", "of": {"defect": "interstitial F"}, "method": {"name": "r²SCAN supercell at one k-point, searched from several starting structures in PBEsol, relaxed in VASP, given its energies by single points in our DFT code, corrected for its size, and set against HSE06's band edges", "program": "VASP 6.6.1 for the supercells' structures, with our DFT code for their energies, our DFT code for the band edges and the permittivity, our DFT code for the search for higher spins, and pydefect 0.10.1 for the correction", "known_error": "This sort of defect wasn't checked systematically, but donors' levels deeper than 0.1 eV were 0.4 eV from measured ones on average, and anion vacancies' 0.6 eV; formation energies were 0.5 eV off for Schottky and Frenkel pairs, nearly all in halides, and a like calculation of neutral oxygen vacancies was 0.8 eV off. All those tests but the oxygen vacancies' had VASP's energies for the supercells, and not our DFT code's. For those energies the cells weren't relaxed again in our DFT code, which would usually change the energies only slightly."}, "notes": ["Charges from +1 to −1 were calculated, in a supercell of 48 atoms whose images lie 9.5 Å apart. There, at one mean-value k-point, away from Γ, VASP relaxed ten defect structures with PBEsol, and then, with r²SCAN, the best at each charge that the defect held. A relaxation stops, often at its first step in the second functional, once it is predicted to gain under 4 meV more in the first or 8 meV in the second, and that gain is counted. One that runs out of steps may have up to 50 meV left. The size correction (after Kumagai and Oba) uses a static permittivity of 9.7 to 16.3 by axis.", "The remaining notes are on the crystal's structure and ground state.", "The gap of a halide in r²SCAN is typically 25 to 35% too narrow, by our tests."], "values": {"host_band_gap_eV": 7.14, "stable_charges": null, "transition_levels": [{"charges": "+1/0", "above_valence_band_eV": null, "below_conduction_band_eV": null}, {"charges": "0/-1", "above_valence_band_eV": null, "below_conduction_band_eV": null}], "formation_energy_with_fermi_level_at_valence_band_top_eV": {"+1": null, "0": 1.64, "-1": 3.07}, "formation_energy_with_fermi_level_in_mid_gap_eV": -0.5, "growth_for_these_energies": {"favours_the_defect": "most", "chemical_potentials_from_elements_at_0_K_eV": {"F": -1.09}, "in_equilibrium_with": ["F₂ gas at 1000 K and 1 bar"]}, "opposite_growth": {"chemical_potentials_from_elements_at_0_K_eV": {"F": -3.96}, "in_equilibrium_with": ["elemental Zn", "solid BaF₂ from the Materials Project", "solid Ba₆Zn₇F₂₆ from the Materials Project"], "adds_to_formation_energy_eV": 2.87}, "unpaired_electrons": {"+1": null, "0": 1, "-1": 0}}, "structure": {"cell": {"a": 4.212, "b": 14.497, "c": 5.823}, "sites": [["Ba", "4a", 0, 0.1463, 0], ["Zn", "4a", 0, 0.4122, 0.0375], ["F", "4a", 0, 0.0777, 0.5483], ["F", "4a", 0, 0.3012, 0.2394], ["F", "4a", 0, 0.3312, 0.767], ["F", "4a", 0, 0.4718, 0.3615]], "relaxed_in": "r²SCAN", "starting_structure": "a measured one from the Crystallography Open Database"}, "ground_state": {"method": "r²SCAN", "program": "our DFT code", "energy_above_hull_meV_per_atom": 2, "magnetic_order": "none"}, "notes_on_the_results": {"notes": ["Aligned by the mean electrostatic potential, HSE06's valence-band top lies 1.31 eV below r²SCAN's, and its conduction-band bottom 0.45 eV above r²SCAN's, whose gap is 5.37 eV with the supercell's settings. Unless it is said below, a deep level stays put while those edges move, so its depth changes by that edge's shift.", "The formation energies and levels are from single points in our DFT code with r²SCAN, at the same k-point, on the structures that VASP relaxed: the perfect cell's and the defect's at charges of +1, 0 and −1. The elements' energies are our DFT code's too, as the chemical potentials are. The structures, the spins, the orbitals that decide which states count and the relaxation that follows a capture are VASP's. So are r²SCAN's own gap and band edges above, and the energy by which the perfect crystal traps a carrier, which therefore compares only roughly with the energies here.", "At a charge of −1, it has 2 Zn at 2.02 to 2.74 Å, 1 F at 2.44 Å and 2 Ba at 2.68 to 2.90 Å, and one F atom has moved 0.8 Å away from it. At a charge of 0, with one unpaired electron and 52% of the atoms' spin on one F, it has 4 F at 2.10 to 2.55 Å. At a charge of +1, it has 2 F at 1.86 to 2.07 Å.", "These energies put the crystal 2 meV per atom above its competing phases of other formulas, which is within the functional's error, so it is taken as level with them, which narrows the chemical potentials' range or fixes them. From its element at 0 K, whatever else that would form, it costs 1.09 eV less.", "Where a closed shell's last filled and first empty orbitals lay close in energy and were at least partly localised, our DFT code relaxed it in r²SCAN both without spin and as a triplet. For the charge of +1, where they lay 0.06 eV apart, the triplet puts a hole into the valence band, and so isn't counted as a state of the defect; its total energy is 0.37 eV lower than the closed shell's. With the true, wider gap the defect might hold such a triplet, so the spin at +1 is unsure in r²SCAN. No state with opposed spins and no net moment was sought.", "For the charge of +1 the higher spin is passed over only for how its spread carriers are counted. With the true, wider gap the defect might hold them otherwise than in r²SCAN, and that spin might then be the lower. So the energy at a charge of +1 turns on that, and isn't settled. That leaves the list of stable charges and the level (+1/0) unsettled.", "The following capture's numbers are only for information, and aren't settled, since its level isn't. At a charge of 0 the defect can capture an electron from the conduction-band bottom, which frees 5.71 eV. The atoms then move, and give 2.17 eV to phonons, so the emission peaks at 3.55 eV. Of that relaxation, 0.73 eV is the correction for the cell's size, mostly for the ions' polarisation beyond it. The motion and its forces are only those within the cell. By the forces that set off that motion, the phonons' mean energy is 35 meV, and so the Huang–Rhys factor is 61. That makes the band 0.65 eV wide at half its height in the cold, and 0.85 eV at 300 K. The two states' parabolas cross 1.4 eV up, which is the classical barrier to capture without light. Any error in HSE06's gap passes into these energies. The atoms' path between the two charges isn't known, so the phonons' energy, the Huang–Rhys factor and the barrier can't be trusted. The electron is taken from its band's edge, though by this method it first traps itself in this crystal, by 0.46 eV, which would lower the zero-phonon line by as much. In our tests in GaN, this method's emission peaks were 0.15 to 0.9 eV too low.", "This method gives each carrier all of its band edge's move from r²SCAN to HSE06, or none of it, though a carrier may really take a part. Carriers that several atoms near the defect share are given none, which may leave the calculated state too low at a charge of +1 and 0. So the energy at a charge of +1 turns on that, and isn't settled. That leaves the list of stable charges and the levels (+1/0) and (0/−1) unsettled.", "These numbers aren't settled, and are only for information. The charges that came out stable are +1, 0 and −1. With the Fermi level at the valence-band top, the formation energy came out at 1.04 eV at a charge of +1. Counted from the valence-band top, the runs put the level (+1/0) at 0.60 eV and the level (0/−1) at 1.42 eV.", "F₂ is taken as no richer than at 1000 K and 1 bar, and all else is at 0 K. With the Fermi level less than 4.07 eV below the conduction-band bottom its energy is below zero, so it would form until it had pushed the Fermi level back.", "By this method, the last hole at a charge of +1 is bound hardly more deeply, if at all, than one that traps itself in the perfect crystal, which gains 1.40 eV with its self-interaction avoided. So it may belong or pass to the host, and that charge may not be stable. Each charge's spin was chosen at a k-point that splits degenerate levels, and in PBEsol unless another came close there or a triplet was run as above, so a higher one may be the true one. Only its likeliest places were calculated, so a lower one may have been missed. Only the nearest neighbours are listed, so longer bonds may be left out. HSE06 often makes so wide a gap too narrow, by a few tenths of an eV or, in the widest, by over 2 eV, so levels may lie further from one edge or both than is given, and one just inside the true gap may be missed. The edges' error also passes into the formation energies of charged states, and of those with a shallow or localised carrier."]}, "run_times": {"this_property": ["Our DFT code, r²SCAN single point (12 atoms, 48 k-points): 11 s on 4 vCPUs (AMD EPYC).", "Our DFT code, HSE06 single point with band energies (12 atoms, 36 k-points, bands at 3 k-points): 51 s on 16 vCPUs (AMD EPYC).", "Our DFT code, r²SCAN single point with band energies (12 atoms, 135 k-points, bands at 4 k-points): 13 s on 4 vCPUs (AMD EPYC).", "Our DFT code, r²SCAN DFPT Γ-point phonons, permittivity and Born charges with their ground state (12 atoms, 48 k-points, further k-points of its own for the field's response): 24 s on 16 vCPUs (AMD EPYC).", "pydefect, finite-size charge corrections, 13 runs: 2 s each on 4 vCPUs (AMD EPYC), summing to 26 s.", "Our DFT code, r²SCAN relaxation of a supercell's atoms, to compare its spins, 2 runs (49 atoms, 1 k-point): 1.7 min (11 steps) and 2.1 min (spin-polarised, 8 steps) on 4 vCPUs (AMD EPYC).", "Our DFT code, r²SCAN single point, 4 runs (1 k-point): from 33 s (48 atoms) to 68 s (49 atoms, spin-polarised) on 4 vCPUs (Intel Xeon), summing to 3.0 min.", "Its runs, timed or not, include those on the perfect crystal, and any on an element, but not those behind its hull of competing phases."]}}